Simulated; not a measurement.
{"material": "A free film of tetragonal (P4₂/nmc) ZrO2 with (100) faces, 8 layers of cations thick, at its crystal's own lattice, with 5 × (H2O taken up) on each face of the cell", "series": ["A free film of tetragonal (P4₂/nmc) ZrO2 with (100) faces, 8 layers of cations thick, at its crystal's own lattice, with both faces ended alike. What changes is the ending.", "A free film of a compound in the phase tetragonal (P4₂/nmc) with (100) faces, 8 layers of cations thick, at its crystal's own lattice, with 5 × (H2O taken up) on each face of the cell. What changes is the compound.", "A free film of ZrO2 with faces that come from the fluorite cube's {110}, 8 layers of cations thick, at its crystal's own lattice, with 5 × (H2O taken up) on each face of the cell. What changes is the phase and its face.", "A free film of tetragonal (P4₂/nmc) ZrO2 with (100) faces, 8 layers of cations thick, at its crystal's own lattice, with n × (H2O taken up) on each face of the cell. What changes is the number n."], "method": "Plane-wave PAW DFT in VASP 6.6.1, with static nuclei and a 600 eV cutoff, on a neutral periodic film of Zr16O42H20 with 14 Å of vacuum and a dipole correction. It was cut from the crystal's r²SCAN+rVV10 structure (indexed on a cell of 3.595, 3.595 and 5.204 Å at 90.0°, 90.0° and 90.0°), with a face of 5.204 × 7.189 Å at 90.0°. Energies are on a 2×1 k-mesh that is shifted off Γ. Levels are on a 2×2 one with Γ, which can miss a band's edge, and so are HSE06's energies, as differences from r²SCAN+rVV10's. One-shot HSE06 is HSE06's energy and levels on r²SCAN+rVV10's orbitals, without self-consistency. There is no vibrational energy, substrate or electrode. The learned potential PET-MAD, with an electrostatic term of ours, relaxed 1523 arrangements of a face on 2 cuts of the crystal, with the inside held, and then 64 whole films. It also relaxed 15 starts made from the forms that like films take at another thickness or strain, in a smaller cell or in a like compound. With steps from PET-MAD, r²SCAN+rVV10 relaxed 12 structures, and this is the lowest that keeps the phase. The others ended +0.00, +0.03, +0.03, +0.04, -0.07, -0.07, +0.07, +0.07, +0.08, +0.10 and +0.12 eV from it. No larger cell was searched, and no other phase unless this film or a like one fell into it. Every atom was free, with no symmetry. The other functionals' values are single points on that structure and on its crystal's. By our own marks, a film keeps its phase if at most a twentieth of its middle layers' bonds break, as few are new, and as vectors they lie within 0.3 Å of the crystal's on average, and keep 40% of the differences between their lengths. A bond that moves by over 1.2 Å counts as broken.", "known_errors": ["r²SCAN+rVV10's adsorption energies of water, with no vibrations, against 10 heats measured on oxides' powders: 39% off on average (our mark is 25%), and 10 are too large in size; the changes between them are 59% off (mark 50%), and 26 of 33 go the right way. This missed our marks.", "r²SCAN+rVV10's adsorption energies of water and ammonia, with no vibrations, against 6 from thermal desorption off single faces of TiO2 and MgO: 24% off on average (our mark is 25%), and 5 are too large in size; the changes between them are 40% off (mark 50%), and 6 of 6 go the right way. This met our marks.", "r²SCAN+rVV10's surface energies with water, against 7 measured on powders: 62% off on average (our mark is 25%), and 0 are too large in size; the changes between them are 92% off (mark 50%), and 13 of 17 go the right way. This missed our marks.", "The crystals' ionisation energies in HSE06, one-shot or self-consistent, against 9 from photoemission on oxides and GaN: 7% off on average (our mark is 10%), and 3 are too large in size; the changes between them are 71% off (mark 50%), and 24 of 27 go the right way. This missed our marks.", "A search with twice the effort, from another seed, found a lower form, by over 0.02 J/m², in 3 of 34 films with an ending or moved ions that keep their phase. The largest gain was 0.09 J/m², or 8% of their mean surface energy.", "The records give the forms so found, but a film with no such start may have missed as much.", "With hydrogen on the faces, the levels depend on which of several nearly tied arrangements is lowest. In 33 of our first 94 watered films with several forms, those within 0.1 eV of each other differed by over 0.5 eV in the vacuum's step, and by up to 1.9 eV, or 30% of an ionisation energy.", "In PBEsol, Quantum ESPRESSO's energies for each area differ from VASP's by 1.1% on average, in 82 of our bare films.", "On average over the 319 of our bare ZrO2 films that had both, one-shot HSE06 differs from self-consistent HSE06 by 0.2% in the energy for each area, +0.05 eV (+0.6%) in the ionisation energy and +0.12 eV (+2.4%) in the gap."], "doubts": ["Some of these results are doubtful; see the notes after them."], "thickness_at_the_crystal's_density_nm": 1.44, "r²SCAN+rVV10_phase": "Of the 96 bonds that its middle has as cut, it has broken 0, and it has made 0 new. As vectors they lie 0.09 Å from the crystal's, and have 96% of the differences between their lengths. The coordination there is 6.7. So it keeps its phase. It is only metastable, as another film that was found lies 0.07 eV a cell (4 meV per cation) lower in r²SCAN+rVV10, at the same lattice. Of the 96 bonds that that one's middle has as cut, it has broken 2, and it has made 0 new. As vectors they lie 0.37 Å from the crystal's, and have 10% of the differences between their lengths. The coordination there is 6.6. So it has left its phase, as it was cut. Of the compound's crystals that we calculated, each turned and strained to fit, the nearest to its middle is tetragonal (P4₂/nmc), with the atoms a root-mean-square 0.09 Å off, and the next is cubic P-43m (the rhombohedral R3m phase before any strain), at 0.18 Å. So it may be the same phase turned or shifted.", "energies": {"about": "The film's energy over that of its crystal and the gases, for the area of its two faces, so it's their mean. The cell takes up 10 H2O, as free molecules at 0 K.", "surface_energy_J_per_m2": {"r²SCAN+rVV10": -0.789, "r²SCAN": -0.746, "PBEsol": -0.883, "LDA": -1.455, "one-shot HSE06": -0.561}, "the_compound's_usual_phase": "monoclinic (P2₁/c)", "the_film's_energy_over_that_phase's_crystal_and_the_gases_meV_per_cation": {"r²SCAN+rVV10": -169.5, "r²SCAN": -138.1, "PBEsol": -179.1, "LDA": -370.0, "one-shot HSE06": -67.1}, "its_own_crystal's_part_of_that_meV_per_cation": {"r²SCAN+rVV10": 60.9, "r²SCAN": 79.8, "PBEsol": 78.7, "LDA": 54.7, "one-shot HSE06": 96.6}, "coverage": "13.36 × (H2O taken up) per nm²", "energy_of_the_change_from_the_bare_film_eV": {"for": "each (H2O taken up)", "r²SCAN+rVV10": -1.108, "r²SCAN": -0.961, "PBEsol": -0.97, "LDA": -1.362, "one-shot HSE06": -0.806, "methods_agree_on_the_sign": "yes"}}, "r²SCAN+rVV10_stress": {"about": "The film's stress beyond its crystal's, as the mean of its two faces. It's positive where a face would shrink, and x is along the cell's first axis.", "surface_stress_N_per_m": {"xx": -0.92, "yy": -2.08, "xy": -0.29}}, "levels_eV": {"the_top's_vacuum_over_the_bottom's": {"r²SCAN+rVV10": -0.01, "r²SCAN": -0.01, "PBEsol": -0.01, "LDA": -0.01}, "about_the_edges": "Against the vacuum beside each face. The film's own edges are its last filled and first empty levels, wherever in the film they lie. The crystal's edges are those of the bulk, placed by the mean potential at the middle layers' cations, so they leave out surface states and confinement.", "the_film's_own_edges": {"r²SCAN+rVV10": {"top": {"ionisation_energy": 6.05, "electron_affinity": 1.41}, "bottom": {"ionisation_energy": 6.06, "electron_affinity": 1.42}, "gap": 4.64}, "one-shot HSE06": {"top": {"ionisation_energy": 6.79, "electron_affinity": 0.92}, "bottom": {"ionisation_energy": 6.8, "electron_affinity": 0.93}, "gap": 5.87}}, "the_crystal's_edges": {"r²SCAN+rVV10": {"top": {"ionisation_energy": 6.09, "electron_affinity": 1.5}, "bottom": {"ionisation_energy": 6.1, "electron_affinity": 1.51}, "gap": 4.58}, "one-shot HSE06": {"top": {"ionisation_energy": 6.8, "electron_affinity": 1.02}, "bottom": {"ionisation_energy": 6.81, "electron_affinity": 1.03}, "gap": 5.79}}}, "r²SCAN+rVV10_structure": {"about": "Coordinations are Hoppe's effective ones, with their weighted bond lengths. An anion's charge is Bader's, with its hydrogens'. A face's anions are those down to 1.2 Å under its outer layer of cations.", "space_group_within_0.05_A": "P-1", "its_cut_leaves_two_like_faces": true, "the_crystal": {"coordination": 6.7, "bond_A": 2.156, "bader_charge_e": 2.69, "anions": ["8 O on 4 cations at 2.23 Å, -1.34 e"]}, "layers_of_cations_from_the_top": {"coordination": [6.2, 6.9, 6.7, 6.7, 6.7, 6.7, 6.9, 6.2], "bond_A": [2.117, 2.162, 2.158, 2.158, 2.158, 2.158, 2.161, 2.117], "bader_charge_e": [2.68, 2.7, 2.69, 2.69, 2.69, 2.69, 2.7, 2.68]}, "spacings_between_them_A": [1.695, 1.847, 1.76, 1.833, 1.761, 1.846, 1.697], "their_changes_from_the_crystal's_percent": [-5.7, 2.8, -2.1, 2.0, -2.0, 2.7, -5.6], "each_face's_anions_and_any_foreign_ones_inside": {"top": ["2 O on 3 cations at 2.10 Å, -1.30 e", "2 OH on 1 cation at 2.11 Å, -0.68 e", "1 OH on 2 cations at 2.16 Å, -0.70 e", "1 OH on 3 cations at 2.29 Å, -0.70 e", "2 OH2 on 0 cations, -0.01 e", "1 OH2 on 1 cation at 2.36 Å, -0.02 e"], "bottom": ["2 O on 3 cations at 2.10 Å, -1.30 e", "2 OH on 1 cation at 2.11 Å, -0.68 e", "1 OH on 2 cations at 2.16 Å, -0.70 e", "1 OH on 3 cations at 2.29 Å, -0.70 e", "2 OH2 on 0 cations, -0.01 e", "1 OH2 on 1 cation at 2.36 Å, -0.02 e"]}, "cell_A": [[5.204, 0.0, 0.0], [0.0, 7.189, 0.0], [0.0, 0.0, 35.3]], "fractional_positions": {"H": "0.1572 0.9789 0.8023; 0.0725 0.9079 0.7612; 0.4491 0.4832 0.7528; 0.2580 0.1699 0.7511; 0.8638 0.1607 0.7489; 0.3511 0.6757 0.7446; 0.8784 0.6901 0.7439; 0.5063 0.2395 0.7284; 0.6363 0.5386 0.7040; 0.6703 0.0030 0.7020; 0.8281 0.7467 0.2978; 0.8622 0.2114 0.2958; 0.9914 0.5101 0.2715; 0.6208 0.0594 0.2560; 0.1481 0.0744 0.2552; 0.6338 0.5889 0.2509; 0.2395 0.5801 0.2489; 0.0493 0.2666 0.2470; 0.4247 0.8421 0.2386; 0.3364 0.7714 0.1977", "O": "0.0965 0.0217 0.7782; 0.5123 0.6100 0.7502; 0.0269 0.7521 0.7330; 0.3154 0.2629 0.7322; 0.7975 0.2099 0.7253; 0.7393 0.5161 0.6811; 0.6782 0.9250 0.6795; 0.2359 0.5096 0.6742; 0.1899 0.0134 0.6728; 0.8033 0.2473 0.6319; 0.3090 0.7545 0.6251; 0.3086 0.2577 0.6249; 0.8074 0.7363 0.6245; 0.7038 0.0082 0.5772; 0.2042 0.0030 0.5762; 0.7009 0.4829 0.5761; 0.2009 0.5026 0.5755; 0.7990 0.7513 0.5257; 0.2994 0.2499 0.5254; 0.3025 0.7516 0.5253; 0.8023 0.2457 0.5250; 0.6955 0.5041 0.4749; 0.1956 0.9982 0.4745; 0.1985 0.4996 0.4745; 0.6990 0.9983 0.4742; 0.2975 0.2473 0.4244; 0.7974 0.2667 0.4238; 0.2941 0.7467 0.4237; 0.7947 0.7415 0.4227; 0.6909 0.0133 0.3754; 0.1894 0.4921 0.3750; 0.1893 0.9952 0.3748; 0.6946 0.5023 0.3680; 0.3083 0.7365 0.3270; 0.2625 0.2400 0.3257; 0.8200 0.8245 0.3204; 0.7591 0.2338 0.3187; 0.7001 0.5398 0.2745; 0.1823 0.4870 0.2678; 0.4720 0.9978 0.2669; 0.9867 0.1397 0.2496; 0.3995 0.7284 0.2217", "Zr": "0.0380 0.2725 0.6793; 0.0274 0.7574 0.6730; 0.5145 0.5059 0.6283; 0.4982 0.0075 0.6279; 0.9984 0.2530 0.5770; 0.0105 0.7530 0.5745; 0.5030 0.0029 0.5261; 0.4987 0.4988 0.5257; 0.9995 0.2508 0.4742; 0.9953 0.7466 0.4738; 0.4876 0.9969 0.4254; 0.5000 0.4968 0.4228; 0.0000 0.7424 0.3720; 0.9838 0.2437 0.3716; 0.4711 0.9922 0.3268; 0.4598 0.4772 0.3206"}}, "notes_on_the_results": {"doubts": ["No barrier towards the lower film was calculated, so this one may only rest on a shoulder on the way there.", "Some of its molecules are on no cation, and can turn at little cost, so its levels and the vacuum's step are those of just one of many nearly tied arrangements.", "The bare film leaves this phase, so the energy of the change from it includes that, and is only rough. "]}, "run_times": ["a crystal's r²SCAN+rVV10 relaxation in VASP, with steps from PET-MAD, 10 runs (12 to 24 atoms): 274 to 1,537 s each on 16 vCPUs (AMD EPYC, Intel Xeon).", "a search of the faces with the learned potential PET-MAD, 6 runs (48 to 78 atoms): 190 to 1,209 s each on 16 vCPUs (AMD EPYC, Intel Xeon).", "a film's r²SCAN+rVV10 relaxation in VASP, with steps from PET-MAD, 22 runs (48 to 78 atoms): 285 to 2,186 s each on 16 vCPUs (AMD EPYC, Intel Xeon).", "relaxations with the learned potential PET-MAD, 6 runs (48 to 78 atoms): 59 to 141 s each on 8 vCPUs (AMD EPYC, Intel Xeon).", "a film's single points in VASP, in r²SCAN+rVV10, r²SCAN, PBEsol and the LDA, with Bader's charges by critic2, 2 runs (48 to 78 atoms): 654 to 1,384 s each on 16 vCPUs (AMD EPYC).", "a film's one-shot HSE06 single point in VASP, after one in r²SCAN+rVV10, 2 runs (48 to 78 atoms): 587 to 1,633 s each on 16 vCPUs (AMD EPYC, Intel Xeon).", "a crystal's single points in VASP, in r²SCAN+rVV10, r²SCAN, PBEsol and the LDA, with Bader's charges by critic2 (12 atoms): 193 s on 8 vCPUs (AMD EPYC).", "a crystal's one-shot HSE06 single point in VASP, after one in r²SCAN+rVV10, 3 runs (12 atoms): 183 to 250 s each on 8 vCPUs (AMD EPYC).", "a crystal's single points in VASP, in r²SCAN+rVV10, r²SCAN, PBEsol and the LDA, with Bader's charges by critic2, 2 runs (12 atoms): 155 to 179 s each on 16 vCPUs (AMD EPYC).", "a film's HSE06 single point in VASP, after one in r²SCAN+rVV10 (48 atoms): 3,158 s on 32 vCPUs (AMD EPYC).", "a crystal's HSE06 single point in VASP, after one in r²SCAN+rVV10 (12 atoms): 925 s on 32 vCPUs (AMD EPYC).", "a molecule's r²SCAN+rVV10 relaxation in VASP, and its single points in the other functionals (3 atoms): 457 s on 16 vCPUs (AMD EPYC).", "a crystal's r²SCAN+rVV10 relaxation in VASP, with steps from PET-MAD, 2 runs (12 atoms): 330 to 446 s each on 8 vCPUs (Intel Xeon)."]}